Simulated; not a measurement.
{"film": "Ni", "face": "Ni(111)", "precursor": "Ni(EtCp)2", "co_reactants": ["O2", "H2"], "abbreviations": {"EtCpH": "1-ethylcyclopentadiene, C7H10", "EtCp": "ethylcyclopentadienyl, C7H9"}, "about": "A calculated cycle of thermal atomic layer deposition (ALD), in growth on one face of the film itself, so it says nothing of nucleation on another material. Its values are calculated, and use a measurement only where they say so. The precursor and the process may never have been tried, and volatility wasn't calculated. * marks an adsorbed species, (g) a gas and (s) a solid. Formulas show which atoms are joined, and no multiple bonds.", "caveat": "In rev-vdW-DF2's tests of this slab with Cl, CO and an adatom, a finer k-mesh than the energies' moved an energy of adsorption by up to 0.01 eV (0.8%), a wider cell (where the site was the same) by 0.007 eV (0.4%), and more held layers by 0.01 eV (0.6%), where the percentages are of those energies' mean size. r²SCAN+rVV10 makes the clean slab a stronger magnet than rev-vdW-DF2 does (0.81 μB an atom against 0.65), and can stand apart on it: counted from CH₄ and H₂, it puts a C atom 0.48 eV higher, against at most 0.13 on the pure metals without spin.", "series": ["Thermal ALD on Ni(111) with O2 and then H2, in which the metal's precursor changes", "Thermal ALD on Ni(111) from Ni(EtCp)2, in which the co-reactant changes", "Thermal ALD from Ni(EtCp)2 and O2 and then H2, in which the film or its face changes"], "conditions": "Ni(EtCp)2 at 10 Pa for 2 s, then O2 at 100 Pa for 10 s, then H2 at 100 Pa for 10 s, each followed by 5 s in vacuum.", "method": {"slab": "The slab was cut from the crystal at rev-vdW-DF2's lattice (a = 3.497 Å), and is 6.1 Å thick, with its lowest 50% of atoms held. It's a magnet in rev-vdW-DF2, with up to 0.7 μB on an atom, and the learned potentials that proposed its structures take no spin.", "dft": "Plane-wave PAW DFT in our DFT code. Each adsorbed fragment and each step was calculated alone on a slab about 11 to 14 Å wide. Learned potentials proposed poses and paths, and rev-vdW-DF2 gave the structures and the adsorbates' harmonic vibrations. r²SCAN+rVV10, optB88-vdW and RPBE are single points on those. optB88-vdW is close kin to rev-vdW-DF2, so their agreement shows little. RPBE has no dispersion, and can leave a molecule unbound on those structures, which acts as a false barrier to its landing, so its kinetics means little for bulky precursors.", "network": "The steps were listed by rule: the loss of each ligand, the scissions of small fragments, chosen transfers of H and of ligands, and the ways to volatile products. A step outside that list may be faster. A metal complex or silane that any of our cycles doses is taken only in the pose in which it lands, even where a step makes it on the face. Some have a form that is lower by 0.2 to about 2 eV, so such a step can be far too slow. A larger ligand breaks down only by the one or two routes that a rough search with the learned potential PET-MAD found easiest, and takes H in one order. That choice matters: for one Ru precursor, adding other cycles' carbon fragments cut the growth 7 to 600 times, and the precursor's own deposition thousands of times.", "rates": "Harmonic transition-state theory, on the adsorbates' own modes less a saddle's lowest, with those under 50 cm⁻¹ raised to that, and ideal gases with their full entropy. There's no tunnelling, and equivalent paths count once. Diffusion and a molecule's landing in its adsorbed state are assumed to have no barrier. An atom joins or leaves a solid, with no barrier, as a bare adatom. On a flat face a lone one usually lies well above the solid, so the last ligand may leave more easily at a real step or island. A metal atom can also do so with one of the face's O, as at a kink, and in a further run with one halogen. Either can give etching, which may or may not be real. Where DFT's layers of a compound film's own elements, or of Al or Zn, gather into islands, atoms also pass straight between those and the solids, which can speed etching as well as growth, though a step's values are a lone adatom's. Other atoms first have to leave theirs.", "simulation": "Our own mean-field rate equations, with 15 sites a nm² and nothing fitted to measurements, ran from the clean face for up to 100 cycles. Residues can go on building up for thousands, so even a growth that isn't marked as still changing may later fall, or stop. By-products never return, one with a metal, Si or B but no C or H leaves no faster than its vapour pressure in that functional allows (where it isn't also a reactant, and the calculated solids and 100 Pa of O2 can make it up; RPBE's is often many powers of ten above the others', and can give false etching), and the face keeps its structure. In a cycle, residues stay on top and block the face, and a solid that their chemical potentials favour is only noted. The precursor was also run by itself, on the steps that all its cycles on this face share, and once more with its metal's carbides, nitrides, oxides and phosphides free to grow and one atomic layer of the film within reach. Any carbon of its own can also become graphite, with no barrier, in a third such run, and in no other. In those three its own O, and its N except on a nitride, are crowded as its other fragments are. No other solid has a surface of its own, so the model can miss the growth of an oxide that ends a real window. The cycles ended sooner only where they repeated exactly, or were very slow to integrate. Any others are marked as still changing if their deposit varied by over 5% plus 0.005 atoms a nm² in the last 30, unless they swing. A swing's mean can depend on the time steps. Bare foreign adatoms that are under 1e-20 a site name no solid, unless the face also holds islands of them, or bare carbon chains.", "crowding": "A fragment's binding weakens as in DFT's layers of it, or of one with the same two or more atoms other than H, and steeply beyond the densest, which a small cell can make too sharp for a large ligand. Any other, and NH3, is raised by the layer's spreading pressure times its van der Waals footprint, and if it's volatile by at most its binding. Any attraction in DFT's layers is left out, unless single atoms gather into islands. A gas with a calculated vapour pressure counts as volatile above 1e-4 Pa, a sharp switch that can itself start or stop the growth. Only this cycle's own layers lend their curves, so another cycle on this face may crowd the same fragment differently. A molecule that may lie on top of the layer takes almost no room, so one that evaporates slowly can pile up past a layer. A metal complex's saddle is raised as its reactants are, and any other by the mean of its two sides. There are no hydrogen bonds between unlike species, so NH3 and H2O are hindered too much. In 5678 of our rev-vdW-DF2 calculations of a fragment or a saddle in a layer of another, made after this rule was chosen, the mean rise was 0.52 eV, and 0.80 eV by this rule, whose mean error was 0.50 eV (77% of the rises' mean size). 40% of those layers were of O, CO, Cl or F, and 75% on pure metals. A full layer can jam, since a step's products need their whole size in it, which can give a false lack of growth. Growth can be very sensitive to those sizes: making one residue 7% smaller cut one cycle's a hundredfold, and giving fragments that differ only in H their own sizes, in place of one, moved some onsets by over 200 K, in several functionals alike. The model also assumes that H crowds only H, that bare metal atoms crowd only each other, that a co-reactant's own O, N, halogen, Si, B, Al or Zn species crowd only each other (but for O beside a halide or oxide precursor), and that all the rest crowd each other. In DFT's layers those groups do crowd each other. The assumption stands in for a real layer's defects and for reactions on top of it, so the groups' amounts can add up to more than a real face holds. One further run has a single group. Where a layer was calculated in two cells, and its lone fragment binds more strongly in the wider one than in the narrower, that gain is left out, as is any smaller repulsion."}, "checks_against_measurements": ["This model missed our pass mark against published processes (70% of each outcome right, and temperatures within 50 K, better than guessing their median and 75% in order). So did an earlier version, whose cases guided its changes. It ran at its own doses, on flat faces, and is fitted to no case, but wasn't built blind to any. Growth counted, self-limited or not, at any temperature that the paper tried, unless one foreign solid stayed favoured. The figures are rev-vdW-DF2's. Its new cases are too few for a pass. Of 6 processes that grew the metal, it grew it in 3, but all of those are just old cases with one more dose. In 6 that grew an oxide or a nitride, it grew no metal, but nothing else either. For 7 precursors, its temperatures of decomposition were a mean 219 K from the published ones (42% of the absolute temperature; +162 K with its sign), or 120 K (23%; +40 K) if their carbon can become graphite, against 85 K for guessing their median. Many of the published ones are only upper bounds, and one is disputed. On the old cases, which are no test of the changes, it grew the metal in 19 of the 24 that did (RPBE in 4, and rev-vdW-DF2 in 2 if every adsorbate crowds every other), and wrongly in 3 of the 11 that didn't. It was off by 78 K (16%; +58 K) in 18 lowest reported temperatures of growth, against 47 K for guessing, and by 267 K (50%; +255 K) in 8 of decomposition, or 126 K (24%; +37 K) with graphite, against 86 K. Temperatures outside 50 to 650 °C count as those ends, and without graphite 9 of the 15 precursors didn't decompose below 650 °C. Most of the processes that grew the metal burn the ligands of Ru, Rh or Ir, and none confirms the model's growth from a chloride, or of a silicide or an aluminide.", "The model also missed our pass mark on published processes for Co, Cu, Ni, Pt, W and four nitrides, with no silicide or aluminide among them. They were listed beforehand, but the model was then changed after runs on closely related cycles, and a few weren't calculated. In rev-vdW-DF2 it grew the metal in 13 of 15 that did (7 if every adsorbate crowds every other, and 4 in RPBE), though two of those were only a Cu precursor's own decomposition. The count stayed at 13 until more of nitrogen's steps were added, which made it 14, but that came after these results had been seen, so the gain is no test. It grew the metal in just 2 of 12 more that had been set aside as poorer tests. It grew a conducting nitride in 2 of 10 that did, and only from 450 °C. Of 28 that gave an oxide, another nitride or nothing, it wrongly grew the conductor in 11 (4 with that crowding), and nothing in 14. With O₂ or O₃ as the only co-reactant, all 12 processes of Co, Cu, Ni and W really gave oxides, but it gave the metal in 7. It was off by a mean 122 K (23% of the absolute temperature; +89 K with its sign) in 11 lowest reported temperatures of growth, most of all on the nitrides, against 79 K for guessing their median. In 11 temperatures of decomposition, many only bounds and none on Cu or Ni, it was off by 264 K (51%; +264 K), or 135 K (26%; +84 K) with graphite, against 66 K. Those figures count as 650 °C the 2 that didn't grow below that, and the 7 that didn't decompose (1 with graphite).", "Against the tabulated enthalpies of 26 whole reactions of 12 precursors (halides, carbonyls and RuO₄), for each molecule of precursor, the mean absolute error was 1.57 eV (47% of the mean size) in rev-vdW-DF2, 1.59 (47%) in r²SCAN+rVV10, 1.94 (57%) in optB88-vdW and 1.76 (52%) in RPBE. Every one was too far uphill in every method, so the methods' spread doesn't show this error. VASP repeated three of them in all but RPBE, and was a further 0.05 to 0.36 eV uphill (2% to 13% of the error). In rev-vdW-DF2, 93 differences between them of over 0.3 eV (5.1 on average) were 15% off, and 95% had the right sign. So rev-vdW-DF2 missed our pass mark (0.5 eV and 15%). For 3 that burn two precursors' ligands, the mean absolute error was 5.53 eV (8.9% of the mean size) in rev-vdW-DF2, 4.46 (7.1%) in r²SCAN+rVV10, 5.67 (9.1%) in optB88-vdW and 4.88 (7.8%) in RPBE. So rev-vdW-DF2 missed our pass mark (the same).", "Against 15 barriers of small molecules on Ru, Rh, Ir and NiAl, derived from measurements (three are those of functionals that match molecular beams, one of them RPBE), the mean absolute error was 0.41 eV (46% of the mean size) in rev-vdW-DF2, 0.50 (55%) in r²SCAN+rVV10, 0.35 (39%) in optB88-vdW and 0.16 (18%) in RPBE. On average rev-vdW-DF2 put the 7 from the gas 0.56 eV (77%) too low, the 5 splittings on the surface 0.29 eV (31%) too low and the 3 recombinations 0.28 eV (22%) too high. In rev-vdW-DF2, 29 differences between them of over 0.2 eV (0.87 on average) were 58% off, and 86% had the right sign. So rev-vdW-DF2 missed our pass mark (0.2 eV and 25%, with differences under 50% off and 85% right in sign). RPBE met it. Trends between faces are barely tested. No measured case had a halogen, a precursor or a large ligand, or was on Mo or a silicide.", "Against 9 binding energies of H, O and small molecules on Ru, Rh and Ir, derived from measurements, the mean absolute error was 0.33 eV (29% of the mean size) in rev-vdW-DF2, 0.49 (43%) in r²SCAN+rVV10, 0.33 (29%) in optB88-vdW and 0.29 (25%) in RPBE. In rev-vdW-DF2, all of them were too strong. RPBE's error is mostly that of NH₃ and two alkanes, which it binds too weakly or not at all. In rev-vdW-DF2, 7 differences between them of over 0.2 eV (0.61 on average) were 25% off, and 100% had the right sign. So rev-vdW-DF2 missed our pass mark (0.2 eV and 25%, with differences under 50% off and 85% right in sign). Trends between faces are barely tested. No measured case had a halogen, a precursor or a large ligand, or was on Mo or a compound."], "this_network": {"fragments": 81, "steps": {"with a saddle": 144, "with an estimated top": 4}, "layers": 11}, "how_steps_are_given": "Each functional's list is the reaction energy and the barrier (electronic, in eV), and log10 of the rate constant per second at 200, 300 and 400 °C. All are for the bare face, and count from reactants that lie apart, so crowding changes them. A rate is the constant times each reactant's coverage, and a landing's is for one site at its dose's pressure. The bonds and the prefactor are rev-vdW-DF2's, and the prefactor goes with the electronic barrier at 300 °C. The lists of fastest steps rank only scissions, chosen transfers and desorption, and not additions or most other reverse steps, which may be faster.", "cycle": {"simulation": "rev-vdW-DF2's at 275 °C", "outcome": "self-limited growth", "its last cycle's balance for each Ni atom, to two figures, without traces but with side reactions, which an endless supply of gas can make huge": "Ni(EtCp)2(g) + 17 O2(g) → Ni(s) + 14 CO2(g) + 2.7 H2(g) + 6.3 H2O(g)", "route": "One closed route along that cycle's net flows, for one unit of Ni. Others run beside it, so its net reaction needn't be the balance. On balance this route takes up no H2.", "net": {"reaction": "Ni(EtCp)2(g) + 37/2 O2(g) → Ni(s) + 14 CO2(g) + 9 H2O(g)", "electronic energy, and free energy at 200, 300 and 400 °C with each gas at 1 bar, in eV": {"rev-vdW-DF2": [-77.09, -78.5, -78.89, -79.28], "r²SCAN+rVV10": [-75.99, -77.4, -77.78, -78.18], "optB88-vdW": [-77.09, -78.5, -78.89, -79.28], "RPBE": [-76.09, -77.5, -77.88, -78.28]}, "agreement": "The functionals agree on the sign at 300 °C, where they differ by up to 1.11 eV, or 1% of its mean size.", "by_other_methods": {"about": "Enthalpy at 298 K, partly from measurement. The gases and the solid's free atoms are in each method, in Gaussians, with rev-vdW-DF2's vibrations. The atoms condense by their elements' measured enthalpies of sublimation (CRC Handbook, 2000), and a compound forms from its elements in rev-vdW-DF2. It has no spin–orbit coupling, whose lowering of a heavy atom would put deposition further downhill. No rate or simulation uses it. Against the tabulated enthalpies of 12 reductions of gaseous halides and oxides by H₂, the mean absolute error was 0.46 eV (20% of the mean size) in ωB97M-V, 0.55 (23%) in ωB97M(2) and 0.35 (15%) in CCSD(T). So ωB97M-V missed our pass mark (0.5 eV and 15%). On the 26 reactions by which the slabs' methods were checked, the mean absolute error was 0.72 eV (21% of the mean size) in ωB97M-V, 0.85 (25%) in ωB97M(2) and 0.32 (9.4%) in CCSD(T). On the 3 that burn ligands, the mean absolute error was 1.68 eV (2.7% of the mean size) in ωB97M-V, 1.68 (2.7%) in ωB97M(2) and 0.32 (2.1%) in CCSD(T) (on the 1 that gave a value). No scored case had Rh or Ir. The double hybrid ωB97M(2) can break down on Ni and Co complexes: it gives 4.0 eV for Ni(CO)4 → Ni + 4 CO, over twice CCSD(T)'s 1.9. No scored case had Co.", "enthalpy_at_25_°C_eV": {"ωB97M-V": -80.09, "ωB97M(2)": -79.59}}}, "doses": [{"dose": "Ni(EtCp)2", "sum": "Ni(EtCp)2(g) → Ni(s) + 14/5 CCHCHCHC* + 24/5 H2(g)", "steps": [{"step": "Ni(EtCp)2(g) → Ni(EtCp)2*", "rev-vdW-DF2": [-2.01, 0.0, 3.7, 3.7, 3.6], "r²SCAN+rVV10": [-1.93, 0.0, 3.7, 3.7, 3.6], "optB88-vdW": [-2.01, 0.0, 3.7, 3.7, 3.6], "RPBE": [0.13, 0.13, -4.0, -3.6, -3.4]}, {"step": "Ni(EtCp)2* → Ni(cyclo[C(CHCH3)CHCHCHCH])(EtCp)* + H*", "rev-vdW-DF2": [-1.76, 0.45, 9.6, 10.2, 10.7], "r²SCAN+rVV10": [-1.85, 0.47, 9.5, 10.1, 10.6], "optB88-vdW": [-1.5, 0.59, 8.2, 9.1, 9.7], "RPBE": [-0.08, 0.79, 6.1, 7.3, 8.2], "bonds_at_the_saddle": "C–H 1.46 Å", "log10_prefactor": 14.2}, {"step": "Ni(cyclo[C(CHCH3)CHCHCHCH])(EtCp)* → Ni(EtCp)* + cyclo[C(CHCH3)CHCHCHCH]*", "rev-vdW-DF2": [-0.31, 8.8, 9.6, 10.2], "r²SCAN+rVV10": [-0.16, 0.47, 7.8, 8.8, 9.5], "optB88-vdW": [-0.51, 0.21, 10.7, 11.1, 11.5], "RPBE": [-1.31, 0.09, 11.9, 12.1, 12.3], "bonds_at_the_saddle": "Ni–C 2.59 Å", "log10_prefactor": 13.0}, {"step": "Ni(EtCp)* → Ni* + (EtCp)*", "note": "Its top is the highest of several saddles.", "rev-vdW-DF2": [0.25, 0.63, 6.3, 7.3, 8.1], "r²SCAN+rVV10": [0.35, 0.67, 5.9, 6.9, 7.7], "optB88-vdW": [0.36, 0.71, 5.4, 6.6, 7.4], "RPBE": [0.85, 1.39, -1.8, 0.6, 2.4], "bonds_at_the_saddle": "Ni–C 2.78 Å", "log10_prefactor": 12.9}, {"step": "(EtCp)* → cyclo[C(CHCH3)CHCHCHCH]* + H*", "rev-vdW-DF2": [-0.3, 0.35, 10.4, 10.8, 11.1], "r²SCAN+rVV10": [-0.27, 0.36, 10.3, 10.7, 11.0], "optB88-vdW": [-0.25, 0.43, 9.5, 10.1, 10.5], "RPBE": [0.04, 0.65, 7.2, 8.2, 8.8], "bonds_at_the_saddle": "C–H 1.45 Å", "log10_prefactor": 13.9}, {"step": "cyclo[C(CHCH3)CHCHCHCH]* → cyclo[C(CHCH2)CHCHCHCH]* + H*", "times": "2", "rev-vdW-DF2": [-0.19, 0.54, 8.6, 9.3, 9.9], "r²SCAN+rVV10": [0.45, 9.5, 10.1, 10.6], "optB88-vdW": [-0.06, 0.68, 7.0, 8.1, 8.8], "RPBE": [0.11, 0.76, 6.2, 7.4, 8.2], "bonds_at_the_saddle": "C–H 1.42 Å", "log10_prefactor": 14.1}, {"step": "cyclo[C(CHCH2)CHCHCHCH]* → cyclo[C(CHCH)CHCHCHCH]* + H*", "times": "2", "rev-vdW-DF2": [-0.01, 0.61, 7.6, 8.6, 9.3], "r²SCAN+rVV10": [-0.03, 0.65, 7.2, 8.2, 8.9], "optB88-vdW": [0.05, 0.68, 6.9, 8.0, 8.7], "RPBE": [0.09, 0.71, 6.6, 7.7, 8.5], "bonds_at_the_saddle": "C–H 1.73 Å", "log10_prefactor": 14.0}, {"step": "cyclo[C(CHCH)CHCHCHCH]* → cyclo[C(CHC)CHCHCHCH]* + H*", "times": "2", "rev-vdW-DF2": [-0.04, 0.58, 8.1, 9.0, 9.6], "r²SCAN+rVV10": [0.05, 0.62, 7.6, 8.6, 9.3], "optB88-vdW": [-0.01, 0.61, 7.7, 8.7, 9.4], "RPBE": [0.02, 0.64, 7.4, 8.4, 9.2], "bonds_at_the_saddle": "C–H 1.77 Å", "log10_prefactor": 14.1}, {"step": "cyclo[C(CHC)CHCHCHCH]* → CHCHCHCHCCHC*", "times": "2", "rev-vdW-DF2": [0.61, 0.86, 4.5, 6.0, 7.1], "r²SCAN+rVV10": [0.55, 0.95, 3.5, 5.2, 6.4], "optB88-vdW": [0.67, 0.94, 3.7, 5.4, 6.5], "RPBE": [0.71, 0.96, 3.5, 5.2, 6.4], "bonds_at_the_saddle": "C–C 2.02 Å", "log10_prefactor": 13.6}, {"step": "CHCHCHCHCCHC* → CCHCHCHCCHC* + H*", "times": "2", "rev-vdW-DF2": [-0.1, 0.5, 8.9, 9.7, 10.3], "r²SCAN+rVV10": [-0.09, 0.49, 8.9, 9.7, 10.3], "optB88-vdW": [-0.1, 0.52, 8.6, 9.5, 10.1], "RPBE": [-0.09, 0.53, 8.5, 9.4, 10.0], "bonds_at_the_saddle": "C–H 1.70 Å", "log10_prefactor": 14.1}, {"step": "CCHCHCHCCHC* → CCHCHCHC* + CHC*", "times": "2", "rev-vdW-DF2": [-0.25, 0.89, 4.8, 6.4, 7.5], "r²SCAN+rVV10": [-0.1, 1.02, 3.4, 5.2, 6.5], "optB88-vdW": [-0.3, 0.86, 5.1, 6.7, 7.7], "RPBE": [-0.55, 0.64, 7.4, 8.5, 9.3], "bonds_at_the_saddle": "C–C 1.98 Å", "log10_prefactor": 14.2}, {"step": "Ni* → Ni(s)", "reaction_energy_eV": {"rev-vdW-DF2": -1.17, "r²SCAN+rVV10": -1.26, "optB88-vdW": -1.11, "RPBE": -1.05}}, {"step": "CHC* + H* → C2H2*", "times": "2/5", "rev-vdW-DF2": [-0.31, 0.82, 5.1, 6.6, 7.7], "r²SCAN+rVV10": [-0.29, 0.84, 4.9, 6.5, 7.6], "optB88-vdW": [-0.34, 0.83, 4.9, 6.5, 7.6], "RPBE": [-0.39, 0.85, 4.8, 6.3, 7.5], "bonds_at_the_saddle": "C–H 1.77 Å", "log10_prefactor": 13.8}, {"step": "C2H2* → 2 CH*", "times": "2/5", "rev-vdW-DF2": [0.32, 1.07, 2.0, 4.0, 5.3], "r²SCAN+rVV10": [0.52, 1.18, 0.8, 2.9, 4.4], "optB88-vdW": [0.28, 1.07, 2.0, 4.0, 5.3], "RPBE": [0.31, 1.09, 1.8, 3.8, 5.2], "bonds_at_the_saddle": "C–C 1.90 Å", "log10_prefactor": 13.3}, {"step": "CHC* + CH* → CHCHC*", "times": "4/5", "rev-vdW-DF2": [0.06, 0.99, 2.4, 4.2, 5.5], "r²SCAN+rVV10": [0.06, 0.95, 2.8, 4.6, 5.8], "optB88-vdW": [0.04, 1.01, 2.1, 4.0, 5.4], "RPBE": [0.03, 1.0, 2.2, 4.1, 5.4], "bonds_at_the_saddle": "C–C 2.00 Å", "log10_prefactor": 12.9}, {"step": "CHCHC* → CCHC* + H*", "times": "4/5", "rev-vdW-DF2": [0.14, 0.79, 6.0, 7.3, 8.2], "r²SCAN+rVV10": [0.15, 0.82, 5.6, 7.0, 7.9], "optB88-vdW": [0.19, 0.84, 5.3, 6.7, 7.7], "RPBE": [0.21, 0.87, 5.0, 6.5, 7.5], "bonds_at_the_saddle": "C–H 1.79 Å", "log10_prefactor": 14.2}, {"step": "CCHC* + CHC* → CCHCCHC*", "times": "4/5", "rev-vdW-DF2": [-0.48, 0.99, 2.5, 4.4, 5.7], "r²SCAN+rVV10": [-0.52, 1.02, 2.3, 4.2, 5.5], "optB88-vdW": [-0.52, 0.96, 2.9, 4.7, 6.0], "RPBE": [-0.51, 1.02, 2.2, 4.1, 5.5], "bonds_at_the_saddle": "C–C 2.15 Å", "log10_prefactor": 13.1}, {"step": "CCHCCHC* + H* → CCHCHCHC*", "times": "4/5", "rev-vdW-DF2": [-0.67, 0.56, 7.3, 8.4, 9.1], "r²SCAN+rVV10": [-0.57, 0.55, 7.4, 8.4, 9.2], "optB88-vdW": [-0.84, 0.58, 7.1, 8.2, 8.9], "RPBE": [-1.11, 0.56, 7.3, 8.3, 9.1], "bonds_at_the_saddle": "C–H 1.69 Å", "log10_prefactor": 13.3}, {"step": "2 H* → H2*, with no saddle by assumption", "times": "24/5", "note": "Many starts of H2* fell apart as they relaxed on the learned potential PET-MAD, so the simulation lets it split and rejoin with no saddle, beside any path that has one. DFT didn't test that.", "reaction_energy_eV": {"rev-vdW-DF2": 0.82, "r²SCAN+rVV10": 0.85, "optB88-vdW": 0.79, "RPBE": 0.76}}, {"step": "H2* → H2(g)", "times": "24/5", "rev-vdW-DF2": [0.26, 0.26, 11.8, 12.2, 12.4], "r²SCAN+rVV10": [0.35, 0.35, 10.9, 11.4, 11.7], "optB88-vdW": [0.2, 0.2, 12.5, 12.7, 12.9], "RPBE": [0.0, 0.0, 13.0, 13.1, 13.1], "log10_prefactor": 14.4}]}, {"dose": "O2", "sum": "14/5 CCHCHCHC* + 37/2 O2(g) → 14 CO2(g) + 21/5 H2O(g) + 24/5 O*", "steps": [{"step": "O2(g) → O2*", "times": "37/2", "rev-vdW-DF2": [-1.67, 0.0, 5.2, 5.1, 5.1], "r²SCAN+rVV10": [-1.82, 0.0, 5.2, 5.1, 5.1], "optB88-vdW": [-1.73, 0.0, 5.2, 5.1, 5.1], "RPBE": [-0.91, 0.0, 5.2, 5.1, 5.1]}, {"step": "O2* → 2 O*, with no saddle by assumption", "times": "37/2", "note": "Many starts of O2* fell apart as they relaxed on the learned potential PET-MAD, so the simulation lets it split and rejoin with no saddle, beside any path that has one. DFT didn't test that.", "reaction_energy_eV": {"rev-vdW-DF2": -3.28, "r²SCAN+rVV10": -3.46, "optB88-vdW": -3.27, "RPBE": -3.09}}, {"step": "CCHCHCHC* + O* → CCHCHCHCO*", "times": "14/5", "rev-vdW-DF2": [0.65, 1.5, -2.3, 0.4, 2.4], "r²SCAN+rVV10": [0.62, 1.42, -1.5, 1.1, 3.0], "optB88-vdW": [0.76, 1.52, -2.5, 0.3, 2.3], "RPBE": [0.84, 1.54, -2.7, 0.1, 2.1], "bonds_at_the_saddle": "C–O 1.83 Å", "log10_prefactor": 13.6}, {"step": "CCHCHCHCO* → CHCHCHC* + CO*", "times": "14/5", "rev-vdW-DF2": [-0.65, 0.47, 8.7, 9.5, 10.1], "r²SCAN+rVV10": [-0.56, 0.55, 7.8, 8.8, 9.5], "optB88-vdW": [-0.62, 0.49, 8.5, 9.4, 10.0], "RPBE": [-0.74, 0.42, 9.3, 10.0, 10.5], "bonds_at_the_saddle": "C–C 1.85 Å", "log10_prefactor": 13.7}, {"step": "CHCHCHC* → CCHCHC* + H*", "times": "14/5", "rev-vdW-DF2": [-0.07, 0.52, 8.8, 9.6, 10.2], "r²SCAN+rVV10": [-0.01, 0.53, 8.8, 9.6, 10.2], "optB88-vdW": [-0.05, 0.57, 8.3, 9.2, 9.9], "RPBE": [-0.03, 0.59, 8.2, 9.1, 9.7], "bonds_at_the_saddle": "C–H 1.60 Å", "log10_prefactor": 14.2}, {"step": "CCHCHC* + O* → CCHCHCO*", "times": "14/5", "rev-vdW-DF2": [0.28, 1.37, -0.8, 1.7, 3.5], "r²SCAN+rVV10": [0.48, 1.5, -2.2, 0.6, 2.5], "optB88-vdW": [0.19, 1.31, -0.2, 2.2, 3.9], "RPBE": [0.02, 1.25, 0.4, 2.7, 4.3], "bonds_at_the_saddle": "C–O 1.85 Å", "log10_prefactor": 13.7}, {"step": "CCHCHCO* → CHCHC* + CO*", "times": "14/5", "rev-vdW-DF2": [-0.67, 0.52, 8.0, 8.9, 9.5], "r²SCAN+rVV10": [-0.59, 0.46, 8.5, 9.4, 10.0], "optB88-vdW": [-0.57, 0.63, 6.8, 7.9, 8.7], "RPBE": [-0.63, 0.53, 7.8, 8.7, 9.4], "bonds_at_the_saddle": "C–C 1.81 Å", "log10_prefactor": 13.4}, {"step": "CHCHC* → CHC* + CH*", "times": "14/5", "rev-vdW-DF2": [-0.06, 0.92, 3.9, 5.5, 6.7], "r²SCAN+rVV10": [-0.06, 0.89, 4.2, 5.8, 6.9], "optB88-vdW": [-0.04, 0.97, 3.3, 5.1, 6.3], "RPBE": [-0.03, 0.97, 3.3, 5.1, 6.3], "bonds_at_the_saddle": "C–C 2.00 Å", "log10_prefactor": 13.6}, {"step": "CHC* + O* → CHCO*", "times": "14/5", "rev-vdW-DF2": [0.09, 1.81, -5.9, -2.6, -0.2], "r²SCAN+rVV10": [0.19, 1.97, -7.6, -4.0, -1.4], "optB88-vdW": [0.12, 1.82, -6.0, -2.7, -0.3], "RPBE": [-0.1, 1.78, -5.6, -2.3, 0.0], "bonds_at_the_saddle": "C–O 1.85 Å", "log10_prefactor": 13.3}, {"step": "CHCO* → CO* + CH*", "times": "14/5", "rev-vdW-DF2": [-0.83, 0.31, 10.2, 10.8, 11.2], "r²SCAN+rVV10": [-0.58, 0.49, 8.3, 9.2, 9.8], "optB88-vdW": [-0.88, 0.3, 10.3, 10.9, 11.2], "RPBE": [-0.91, 0.24, 10.9, 11.4, 11.7], "bonds_at_the_saddle": "C–C 1.80 Å", "log10_prefactor": 13.5}, {"step": "CH* + O* → HCO*", "times": "28/5", "rev-vdW-DF2": [0.52, 1.46, -2.2, 0.5, 2.4], "r²SCAN+rVV10": [0.6, 1.5, -2.7, 0.2, 2.1], "optB88-vdW": [0.49, 1.47, -2.3, 0.4, 2.4], "RPBE": [1.47, -2.3, 0.5, 2.4], "bonds_at_the_saddle": "C–O 1.78 Å", "log10_prefactor": 13.4}, {"step": "HCO* → CO* + H*", "times": "28/5", "rev-vdW-DF2": [-1.26, 0.21, 11.3, 11.7, 11.9], "r²SCAN+rVV10": [-1.22, 0.16, 11.8, 12.1, 12.2], "optB88-vdW": [-1.21, 0.25, 10.9, 11.3, 11.6], "RPBE": [-1.31, 0.22, 11.2, 11.6, 11.8], "bonds_at_the_saddle": "C–H 1.17 Å", "log10_prefactor": 13.5}, {"step": "CO* + O* → CO2*", "times": "14", "rev-vdW-DF2": [1.13, 1.62, -3.8, -0.8, 1.4], "r²SCAN+rVV10": [1.22, 1.52, -2.7, 0.1, 2.1], "optB88-vdW": [1.07, 1.62, -3.7, -0.7, 1.4], "RPBE": [0.49, 1.59, -3.4, -0.5, 1.6], "bonds_at_the_saddle": "O–C 1.59 Å", "log10_prefactor": 13.5}, {"step": "CO2* → CO2(g)", "times": "14", "rev-vdW-DF2": [0.15, 0.15, 12.5, 12.6, 12.7], "r²SCAN+rVV10": [0.22, 0.22, 11.8, 12.0, 12.2], "optB88-vdW": [0.21, 0.21, 11.9, 12.1, 12.3], "RPBE": [-0.08, 0.0, 13.0, 13.1, 13.1], "log10_prefactor": 14.0}, {"step": "H* + O* → OH*", "times": "42/5", "rev-vdW-DF2": [0.22, 1.25, 1.0, 3.3, 4.9], "r²SCAN+rVV10": [0.03, 1.3, 0.5, 2.9, 4.5], "optB88-vdW": [0.19, 1.28, 0.8, 3.1, 4.7], "RPBE": [0.18, 1.23, 1.3, 3.5, 5.1], "bonds_at_the_saddle": "O–H 1.32 Å", "log10_prefactor": 14.3}, {"step": "2 OH* → H2O* + O*", "times": "21/5", "rev-vdW-DF2": [0.25, 0.59, 7.3, 8.3, 9.1], "r²SCAN+rVV10": [0.7, 0.83, 4.8, 6.2, 7.3], "optB88-vdW": [0.26, 0.58, 7.4, 8.4, 9.1], "RPBE": [-0.01, 0.44, 8.9, 9.6, 10.2], "bonds_at_the_saddle": "O–H 1.65 Å, H–O 1.02 Å", "log10_prefactor": 13.5}, {"step": "H2O* → H2O(g)", "times": "21/5", "rev-vdW-DF2": [0.44, 0.44, 10.6, 11.2, 11.6], "r²SCAN+rVV10": [0.59, 0.59, 9.0, 9.9, 10.5], "optB88-vdW": [0.46, 0.46, 10.4, 11.0, 11.5], "RPBE": [0.05, 0.05, 13.0, 13.1, 13.1], "log10_prefactor": 15.1}]}, {"dose": "H2", "sum": "24/5 H2(g) + 24/5 O* → 24/5 H2O(g)", "steps": [{"step": "H2(g) → H2*", "times": "24/5", "rev-vdW-DF2": [-0.26, 0.0, 5.8, 5.7, 5.7], "r²SCAN+rVV10": [-0.35, 0.0, 5.8, 5.7, 5.7], "optB88-vdW": [-0.2, 0.0, 5.8, 5.7, 5.7], "RPBE": [0.0, 0.0, 4.2, 4.4, 4.5]}, {"step": "H2* → 2 H*, with no saddle by assumption", "times": "24/5", "note": "Many starts of H2* fell apart as they relaxed on the learned potential PET-MAD, so the simulation lets it split and rejoin with no saddle, beside any path that has one. DFT didn't test that.", "reaction_energy_eV": {"rev-vdW-DF2": -0.82, "r²SCAN+rVV10": -0.85, "optB88-vdW": -0.79, "RPBE": -0.76}}, {"step": "H* + O* → OH*", "times": "48/5", "values": "as above"}, {"step": "2 OH* → H2O* + O*", "times": "24/5", "values": "as above"}, {"step": "H2O* → H2O(g)", "times": "24/5", "values": "as above"}]}]}, "competing_reactions": {"fastest_steps_of_each_reactant_and_ligand": {"Ni(EtCp)2*": [{"step": "Ni(EtCp)2* → Ni(cyclo[C(CHCH3)CHCHCHCH])(EtCp)* + H*", "values": "as above"}, {"step": "Ni(EtCp)2* + H* → Ni(EtCp)* + EtCpH*", "note": "Its top isn't a converged saddle, but is held where a learned potential's was.", "rev-vdW-DF2": [-1.13, 9.0, 9.7, 10.2], "r²SCAN+rVV10": [-1.09, 0.27, 10.2, 10.7, 11.0], "optB88-vdW": [-1.18, 0.39, 8.9, 9.6, 10.1], "RPBE": [-0.79, 0.63, 6.4, 7.5, 8.3], "log10_prefactor": 13.1}, {"step": "Ni(EtCp)2* → Ni(EtCp)* + (EtCp)*", "note": "Its top isn't a converged saddle, but is held where a learned potential's was.", "rev-vdW-DF2": [-1.78, 0.51, 7.3, 8.1, 8.7], "r²SCAN+rVV10": [-1.74, 0.47, 7.8, 8.5, 9.0], "optB88-vdW": [-1.75, 0.6, 6.3, 7.3, 8.0], "RPBE": [-1.42, 1.02, 1.9, 3.7, 4.9], "log10_prefactor": 12.6}, {"step": "Ni(EtCp)2* → Ni(EtCp)2(g)", "rev-vdW-DF2": [2.01, 2.01, -2.1, 1.6, 4.1], "r²SCAN+rVV10": [1.93, 1.93, -1.3, 2.2, 4.7], "optB88-vdW": [2.01, 2.01, -2.2, 1.5, 4.1], "RPBE": [-0.13, 0.0, 13.0, 13.1, 13.1], "log10_prefactor": 19.2}], "O2*": [{"step": "O2* → 2 O*", "rev-vdW-DF2": [-3.28, 0.04, 12.4, 12.4, 12.5], "r²SCAN+rVV10": [-3.46, 0.01, 12.7, 12.7, 12.7], "optB88-vdW": [-3.27, 0.04, 12.3, 12.4, 12.4], "RPBE": [-3.09, 0.07, 12.0, 12.1, 12.2], "bonds_at_the_saddle": "O–O 1.51 Å", "log10_prefactor": 12.7}, {"step": "O2* → O2(g)", "rev-vdW-DF2": [1.67, 1.67, -0.8, 2.2, 4.2], "r²SCAN+rVV10": [1.82, 1.82, -2.5, 0.8, 3.1], "optB88-vdW": [1.73, 1.73, -1.4, 1.7, 3.8], "RPBE": [0.91, 0.91, 7.3, 8.9, 10.0], "log10_prefactor": 16.9}], "H2*": [{"step": "H2* → 2 H*", "rev-vdW-DF2": [-0.82, 0.07, 13.0, 13.1, 13.1], "r²SCAN+rVV10": [-0.85, 0.07, 13.0, 13.1, 13.1], "optB88-vdW": [-0.79, 0.1, 12.8, 12.9, 12.9], "RPBE": [-0.76, 0.09, 12.9, 13.0, 13.0], "bonds_at_the_saddle": "H–H 1.13 Å", "log10_prefactor": 13.7}, {"step": "H2* → H2(g)", "values": "as above"}], "(EtCp)*": [{"step": "(EtCp)* → cyclo[C(CHCH3)CHCHCHCH]* + H*", "values": "as above"}, {"step": "(EtCp)* + O* → cyclo[C(CHCH3)CHCHCHCH]* + OH*", "rev-vdW-DF2": [-0.07, 0.98, 3.8, 5.4, 6.5], "r²SCAN+rVV10": [-0.24, 0.84, 5.4, 6.7, 7.6], "optB88-vdW": [-0.07, 0.98, 3.9, 5.4, 6.6], "RPBE": [0.22, 1.08, 2.9, 4.6, 5.8], "bonds_at_the_saddle": "C–H 1.44 Å, H–O 1.14 Å", "log10_prefactor": 14.1}]}, "the_precursor_alone": {"about": "One dose and purge of the precursor on the clean face at 400 °C, in rev-vdW-DF2's simulation.", "gases_given_off_less_taken_up_per_nm2": {"H2(g)": 8.6, "Ni(EtCp)2(g)": -1.8}, "left_on_each_nm2": {"CCHCHCHC*": 4.9, "CCHCCHC*": 0.082}, "one_of_its_routes": "Ni(EtCp)2(g) → Ni(s) + 14/5 CCHCHCHC* + 24/5 H2(g)", "steps": [{"step": "Ni(EtCp)2(g) → Ni(EtCp)2*", "values": "as above"}, {"step": "Ni(EtCp)2* → Ni(cyclo[C(CHCH3)CHCHCHCH])(EtCp)* + H*", "values": "as above"}, {"step": "Ni(cyclo[C(CHCH3)CHCHCHCH])(EtCp)* → Ni(EtCp)* + cyclo[C(CHCH3)CHCHCHCH]*", "values": "as above"}, {"step": "Ni(EtCp)* → Ni* + (EtCp)*", "values": "as above"}, {"step": "(EtCp)* → cyclo[C(CHCH3)CHCHCHCH]* + H*", "values": "as above"}, {"step": "cyclo[C(CHCH3)CHCHCHCH]* → cyclo[C(CHCH2)CHCHCHCH]* + H*", "times": "2", "values": "as above"}, {"step": "cyclo[C(CHCH2)CHCHCHCH]* → cyclo[C(CHCH)CHCHCHCH]* + H*", "times": "2", "values": "as above"}, {"step": "cyclo[C(CHCH)CHCHCHCH]* → cyclo[C(CHC)CHCHCHCH]* + H*", "times": "2", "values": "as above"}, {"step": "cyclo[C(CHC)CHCHCHCH]* → CHCHCHCHCCHC*", "times": "2", "values": "as above"}, {"step": "CHCHCHCHCCHC* → CCHCHCHCCHC* + H*", "times": "2", "values": "as above"}, {"step": "CCHCHCHCCHC* → CCHCHCHC* + CHC*", "times": "2", "values": "as above"}, {"step": "CHC* → CH* + C*", "times": "2/5", "rev-vdW-DF2": [0.44, 1.3, -0.6, 1.7, 3.4], "r²SCAN+rVV10": [0.66, 1.51, -2.8, -0.1, 1.8], "optB88-vdW": [0.42, 1.31, -0.7, 1.6, 3.3], "RPBE": [0.5, 1.35, -1.1, 1.3, 3.1], "bonds_at_the_saddle": "C–C 1.96 Å", "log10_prefactor": 13.2}, {"step": "CH* → C* + H*", "times": "2/5", "rev-vdW-DF2": [0.43, 1.3, 0.7, 3.0, 4.5], "r²SCAN+rVV10": [0.42, 1.27, 1.0, 3.2, 4.7], "optB88-vdW": [0.48, 1.36, 0.1, 2.5, 4.1], "RPBE": [0.58, 1.43, -0.7, 1.8, 3.5], "bonds_at_the_saddle": "C–H 1.73 Å", "log10_prefactor": 14.4}, {"step": "CHC* + C* → CCHC*", "times": "4/5", "rev-vdW-DF2": [-0.23, 1.04, 2.1, 4.0, 5.4], "r²SCAN+rVV10": [-0.21, 0.98, 2.7, 4.5, 5.8], "optB88-vdW": [-0.25, 1.03, 2.1, 4.1, 5.4], "RPBE": [-0.34, 0.99, 2.5, 4.4, 5.7], "bonds_at_the_saddle": "C–C 2.03 Å", "log10_prefactor": 13.1}, {"step": "CCHC* + CHC* → CCHCCHC*", "times": "4/5", "values": "as above"}, {"step": "CCHCCHC* + H* → CCHCHCHC*", "times": "4/5", "values": "as above"}, {"step": "2 H* → H2*, with no saddle by assumption", "times": "24/5", "values": "as above"}, {"step": "H2* → H2(g)", "times": "24/5", "values": "as above"}, {"step": "Ni* → Ni(s)", "values": "as above"}]}, "by_thermodynamics": {"about": "Each reactant's most favourable overall reaction by itself or with the film, whatever its rate, among the calculated solids and this network's gases, by rev-vdW-DF2's free energy at 300 °C.", "Ni(EtCp)2": {"reaction": "Ni(EtCp)2(g) → Ni(s) + 19/2 C(s) + 9/2 CH4(g)", "electronic energy, and free energy at 200, 300 and 400 °C with each gas at 1 bar, in eV": {"rev-vdW-DF2": [-5.77, -7.82, -8.19, -8.54], "r²SCAN+rVV10": [-5.61, -7.66, -8.03, -8.39], "optB88-vdW": [-5.9, -7.95, -8.33, -8.68], "RPBE": [-4.84, -6.89, -7.26, -7.62]}, "agreement": "The functionals agree on the sign at 300 °C, where they differ by up to 1.07 eV, or 13% of its mean size."}, "O2": {"reaction": "2 Ni(s) + O2(g) → 2 NiO(s)", "electronic energy, and free energy at 200, 300 and 400 °C with each gas at 1 bar, in eV": {"rev-vdW-DF2": [-2.99, -2.14, -1.96, -1.79], "r²SCAN+rVV10": [-5.02, -4.16, -3.99, -3.82], "optB88-vdW": [-3.4, -2.54, -2.37, -2.2], "RPBE": [-2.08, -1.22, -1.05, -0.88]}, "agreement": "The functionals agree on the sign at 300 °C, where they differ by up to 2.94 eV, or 126% of its mean size."}, "H2": "none"}, "decomposition_in_the_gas": {"method": "Single points in Gaussian bases in our DFT code, on PBE0-D3(BJ) structures, for the single steps that a search with the learned potential OrbMol-v2 found likeliest. Saddles have transition-state theory's rates, and bonds that break without one a ceiling, from rejoining at every collision. The rates are for 10 Pa of the vapour in 100 Pa of N2, and are forward ones alone, so less is lost where the products rejoin. Surfaces, chains and routes of several steps aren't counted, and can be far faster. Against 5 measured rates of silanes' and aluminium alkyls' eliminations at high pressure, the rates were off by a mean factor of 18.1 in ωB97M-V, 19.8 in PBE0-D3(BJ) and 86.0 in r²SCAN-D4. As free-energy barriers, in ωB97M-V, 8 differences between them of over 0.2 eV (0.68 on average) were 29% off, and 100% had the right sign. So ωB97M-V missed our pass mark (tenfold, with differences under 50% off and 85% right in sign). No transition metal's rate was checked, nor the slowing at low pressure. These rates aren't in the simulation.", "Ni(EtCp)2": {"fastest_at_400_°C": "Ni(EtCp)2 → NiH(EtCp) + cyclo[C(CHCH3)CHCHCHCH]", "log10 of a ceiling on the calculated channels' forward rate per second at 200, 300 and 400 °C": {"ωB97M-V": [-12.8, -8.1, -4.6], "PBE0-D3(BJ)": [-11.4, -7.0, -3.7], "r²SCAN-D4": [-8.5, -4.0, -0.8], "ωB97M(2)": [-11.2, -6.0, -2.4]}}, "O2": {"fastest_at_400_°C": "O2 → 2 O", "log10 of a ceiling on the calculated channels' forward rate per second at 200, 300 and 400 °C": {"ωB97M-V": [-48.3, -38.7, -32.0], "PBE0-D3(BJ)": [-49.1, -39.4, -32.5], "r²SCAN-D4": [-51.4, -41.2, -34.1], "ωB97M(2)": [-47.9, -38.4, -31.7], "CCSD(T)": [-45.8, -36.6, -30.2]}}, "H2": {"fastest_at_400_°C": "H2 → 2 H", "log10 of a ceiling on the calculated channels' forward rate per second at 200, 300 and 400 °C": {"ωB97M-V": [-39.8, -31.6, -25.8], "PBE0-D3(BJ)": [-38.0, -30.1, -24.5], "r²SCAN-D4": [-39.4, -31.3, -25.6], "ωB97M(2)": [-39.8, -31.6, -25.8], "CCSD(T)": [-40.2, -31.9, -26.1]}}}}, "simulated_growth": {"about": "Simulated every 25 °C. Growth is the metal's atoms a nm² in the last cycle, and counts from 0.15. It's unlimited, as in chemical vapour deposition, if it's over 30 or if a dose of the precursor by itself still deposits over a quarter as much after 200 to 1,900 s of it, on the shared steps, which lack any traps or routes that this cycle's add. That deposit may then still be changing, by tenfold or more. What one reactant deposits otherwise is named at about that share, and etching is a net loss of the metal. Such rates assume an endless supply of gas. Self-limited growth needn't be saturated, since the cycle may clear the residues that stop a reactant by itself. A window is where growth is self-limited, the metal's share of the deposit is within 9 at.% of the film's, the precursor doesn't go on depositing with its residues, and no foreign solid is named. One is named only if it's favoured at the end of every dose (in unlimited growth, of the precursor's), among the elements and the incomplete set of compounds, nearly all binary, that were calculated. The face also has to hold over one atom a nm² of each of its foreign elements, even if only in whole ligands, so a solid may be favoured within a window too. Of several, the one that gains most for each of its atoms is named, though another may be more stable. All four functionals put every checked deposition from a halide, a carbonyl or RuO4 too far uphill, by about half of its enthalpy's mean size, so a lack of growth, or etching, may be false even where they agree.", "doubt": "With no Hubbard U, rev-vdW-DF2 forms NiO from its elements with a static energy of -1.50 eV, 40% less in size than r²SCAN+rVV10's -2.51, so it may miss an oxide. The precursor's carbon has no sink in the model's main runs, so any that stays shuts the face, and limits the growth by assumption. A lack of deposition by the precursor alone, or a window's upper end, is therefore no sign that it's stable. In the other limit, if its carbon can also become graphite with no barrier, which may be too easy, the precursor alone first goes on depositing at 350 °C in rev-vdW-DF2. Only bare C atoms and chains become graphite, so any other fragments can jam the face, and delay that by over 100 K. NiO leaves as fast as its vapour pressure in the model allows at 550 to 650 °C in RPBE. That rate is an upper bound, and the pressure can be several powers of ten off, so any etching, onset or end of growth there is unsure. At 75 °C in optB88-vdW the cycles don't settle, but swing, and their mean is given. Such swings need the model's uniform layer, and may not be real.", "rev-vdW-DF2": {"outcomes": {"50 °C": "no growth of Ni", "75 °C": "no growth of Ni, with solid C favoured", "100 °C": "self-limited growth, with solid C favoured", "125 °C": "self-limited growth", "150 °C": "self-limited growth, with solid C favoured", "175 to 650 °C": "self-limited growth"}, "°C": [100, 150, 200, 250, 300, 350, 400], "Ni in a cycle": [0.63, 1.4, 1.8, 1.8, 1.8, 1.8, 1.8], "Ni from the precursor alone, with no sink for its carbon": [0, 0, 0, 0, 0, 0, 0], "Ni from the precursor alone, if its residues can form solids, and its carbon graphite, with no barrier": [0, 0, 0, 0, 0, 2.5, 3.4], "C left in broken ligands by its first dose": [21, 21, 20, 25, 25, 25, 25], "at_75_°C_where_the_cycles_give_no_growth": {"left_on_each_nm2": {"O*": 5.4, "CHCCHC*": 4.3, "H*": 1.4}}}, "r²SCAN+rVV10": {"outcomes": {"50 to 100 °C": "no growth of Ni, with solid C favoured", "125 to 650 °C": "self-limited growth"}, "°C": [100, 150, 200, 250, 300, 350, 400], "Ni in a cycle": [0.14, 1.5, 1.7, 1.8, 1.8, 1.8, 1.8], "Ni from the precursor alone, with no sink for its carbon": [0, 0, 0, 0, 0, 0, 0], "Ni from the precursor alone, if its residues can form solids, and its carbon graphite, with no barrier": [0, 0, 0, 0, 0, 2.5, 4.6], "C left in broken ligands by its first dose": [21, 21, 21, 25, 25, 25, 24], "at_100_°C_where_the_cycles_give_no_growth": {"left_on_each_nm2": {"H*": 3.9, "cyclo[C(CHC)CHCHCHCH]*": 2.2, "O*": 0.95, "cyclo[C(CHCH)CHCHCHCH]*": 0.27}, "most_limiting_step": "CCHCHCHCCHC* → CCHCHCHC* + CHC*, in the dose and purge of O2. Its barrier on the bare face is 1.02 eV. Made ten times faster both ways, it raises the growth a few cycles later from 0.14 to 0.46, the most of 46 tried that pile up no residue. Over the last 20 of 200 more cycles the mean growth is 0.46 with that haste, and 0.13 without."}}, "optB88-vdW": {"outcomes": {"50 to 100 °C": "no growth of Ni, with solid C favoured", "125 to 650 °C": "self-limited growth"}, "°C": [100, 150, 200, 250, 300, 350, 400], "Ni in a cycle": [0.022, 1.5, 1.8, 1.8, 1.8, 1.8, 1.8], "Ni from the precursor alone, with no sink for its carbon": [0, 0, 0, 0, 0, 0, 0], "Ni from the precursor alone, if its residues can form solids, and its carbon graphite, with no barrier": [0, 0, 0, 0, 0, 2.5, 2.8], "still_changing_in_the_last_cycle": "100 °C", "earlier_cycles_that_did_grow_where_the_last_doesn't,_if_ten_or_more": {"100 °C": 75}, "where_the_layer_swings_from_cycle_to_cycle_so_that_the_last_ones'_mean_is_given": "75 °C", "C left in broken ligands by its first dose": [21, 20, 19, 25, 25, 25, 25], "at_100_°C_where_the_cycles_give_no_growth": {"left_on_each_nm2": {"O*": 4.8, "CHCCHC*": 4.2}, "most_limiting_step": "CHCCHC* → CCHC* + CH*, in the dose and purge of O2. Its barrier on the bare face is 1.27 eV. Made ten times faster both ways, it raises the growth a few cycles later from 0.018 to 0.087, the most of 39 tried that pile up no residue. Over the last 20 of 200 more cycles the mean growth is 0.1 with that haste, and 9e-05 without."}}, "RPBE": {"outcomes": {"50 to 575 °C": "no growth of Ni", "600 to 650 °C": "etching"}, "°C": [100, 150, 200, 250, 300, 350, 400], "Ni in a cycle": [0, 0, 0, 0, 0, 0, 0], "Ni from the precursor alone, with no sink for its carbon": [0, 0, 0, 0, 0, 0, 0], "Ni from the precursor alone, if its residues can form solids, and its carbon graphite, with no barrier": [0, 0, 0, 0, 0, 0, 0], "C left in broken ligands by its first dose": [0, 0, 0, 0, 0, 0, 0], "at_400_°C_where_the_cycles_give_no_growth": {"left_on_each_nm2": {}}}, "rev-vdW-DF2, if every adsorbate crowds every other": {"50 to 75 °C": "no growth of Ni, with solid NiO favoured", "100 °C": "self-limited growth", "125 to 250 °C": "no growth of Ni, with solid C favoured", "275 to 650 °C": "self-limited growth"}}, "one_simulated_cycle": {"about": "Cycle 3 of rev-vdW-DF2's simulation at 275 °C, on each nm². Only the largest amounts are given.", "doses": [{"dose": "Ni(EtCp)2", "gases_given_off_less_taken_up": {"H2(g)": 8.5, "Ni(EtCp)2(g)": -1.8}, "left_after_its_purge": {"CCHCHCHC*": 4.8, "CHCCHC*": 0.13}}, {"dose": "O2", "gases_given_off_less_taken_up": {"O2(g)": -30, "CO2(g)": 25, "H2(g)": 5.6, "H2O(g)": 1.7}, "left_after_its_purge": {"O*": 9.5}}, {"dose": "H2", "gases_given_off_less_taken_up": {"H2(g)": -9.5, "H2O(g)": 9.5}, "left_after_its_purge": {}}]}, "simulated_window_up_to_400_°C": {"rev-vdW-DF2": "125 and 175 to 400 °C", "r²SCAN+rVV10": "125 to 400 °C", "optB88-vdW": "125 to 400 °C", "RPBE": "none", "agreement": "The functionals disagree on whether there is one.", "rev-vdW-DF2, if every adsorbate crowds every other": "100 and 275 to 400 °C", "what the precursor's own deposition leaves of each window if its carbon can also become graphite with no barrier": {"rev-vdW-DF2": "125 and 175 to 325 °C", "r²SCAN+rVV10": "125 to 300 °C", "optB88-vdW": "125 to 325 °C"}, "caveat": "Within rev-vdW-DF2's window, a long dose of the precursor by itself favours solid C. It might go on decomposing on that solid, which the model can't show, so a real window may end far lower.", "solids_within_a_cycle": "At 275 °C rev-vdW-DF2 favours solid C after Ni(EtCp)2, by 1.00 eV an atom; and NiO after O2, by 0.42 eV an atom. The model keeps such atoms on top, for another dose to remove, so a real film may be less pure, or that solid.", "self-limited growth, without the window's other conditions": {"rev-vdW-DF2": "100 to 400 °C", "r²SCAN+rVV10": "125 to 400 °C", "optB88-vdW": "125 to 400 °C", "RPBE": "none"}}}